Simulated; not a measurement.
{"formula": "LaRu2Al3", "space_group": "Cmcm", "property": "plasma frequency and Fermi velocity", "method": {"name": "r²SCAN", "program": "The DFT code and BoltzTraP2 26.3.1", "known_error": "In our tests on 28 metals, its plasma frequencies missed the measured ones by 13% in the median and were mostly too high, most of all in the magnets Fe and FeSn, at 1.7 and 2.6 times the measured."}, "notes": ["BoltzTraP2 interpolated the bands from 1017 irreducible k-points. The sums over the Fermi surface are at 300 K, without spin–orbit coupling. The plasma frequency is Drude's, unscreened. All electrons are taken to have one mean free path λ, which isn't calculated. Correlations that make electrons heavier are left out."], "structure": {"cell": {"a": 10.003, "b": 7.784, "c": 5.72}, "sites": [["La", "4c", 0, 0.1539, 0.25], ["Ru", "8e", 0.2969, 0, 0], ["Al", "4c", 0, 0.5521, 0.25], ["Al", "8g", 0.1932, 0.7773, 0.25]], "relaxed_in": "r²SCAN", "starting_structure": "a calculated one from the Alexandria database"}, "values": {"plasma_frequency_eV": 3.3, "rms_fermi_velocity_1e5_m_per_s": 3.48, "resistivity_times_mean_free_path_1e-16_ohm_m2": 17.0, "lowest_plasma_frequency_eV": 3.09, "highest_plasma_frequency_eV": 3.68, "resistivity_times_mean_free_path_along_best_axis_1e-16_ohm_m2": 14.0, "resistivity_times_mean_free_path_along_worst_axis_1e-16_ohm_m2": 19.0}, "ground_state": {"method": "r²SCAN", "program": "dft", "energy_above_hull_meV_per_atom": 88, "magnetic_order": "none"}, "notes_on_the_results": {"notes": ["The plasma frequency is 3.68 eV along c, 3.11 along a and 3.09 along b, with a root mean square of 3.30. On their own k-mesh, these sums have 0.64 states per eV and atom at the Fermi level.", "The resistivity times λ is 14.0 × 10⁻¹⁶ Ω m² along c, 18.9 along b and 19.0 along a, with a harmonic mean of 17.0."]}, "run_times": {"this_property": ["r²SCAN single point with band energies, 7 runs (12 atoms, 200 k-points): from 9 s (bands at 175 k-points) to 27 s (bands at 1,017 k-points) on 16 vCPUs (AMD EPYC), summing to 1.8 min.", "BoltzTraP2, band interpolation and Boltzmann transport, 4 runs (12 atoms, 9 bands): from 3 s (175 irreducible k-points) to 7 s (1,017 irreducible k-points) on 4 vCPUs (AMD EPYC), summing to 18 s.", "Together these used 29 vCPU-minutes."]}}